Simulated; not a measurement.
{"formula": "SrRhIrO6", "space_group": "P312", "property": "magnetic ground state among collinear orders", "method": {"name": "r²SCAN", "program": "dft", "known_error": "On insulators without a U in our tests, it told rightly whether a magnet has a net moment or is an antiferromagnet in 124 of 135, missed measured ordered moments by 0.4 μB on average, and gave an order to 9 of 22 that really have none. Its competing phases and elements may have used one too. Put on one zero, their energies agreed within 0.13 meV per atom in nine of ten, but about one magnetic run in fifty ended in another state."}, "notes": ["The moments are spins alone, and a site's is that within a sphere whose radius is about 0.4 of its atom's shortest bond. That holds only a third to three quarters of a 4d or 5d ion's spin.", "The values with spin–orbit coupling rest on a further run, with no atom moved and the spins started along c. All the others leave it out.", "The magnetic orders were compared without spin–orbit coupling, which is strong on Rh and Ir, and can change which is lowest."], "caution": "Some of these results are doubtful; see the notes after them.", "structure": {"cell": {"a": 5.21, "c": 5.323}, "sites": [["Sr", "1a", 0, 0, 0], ["Rh", "1d", "1/3", "2/3", 0.5], ["Ir", "1f", "2/3", "1/3", 0.5], ["O", "6l", 0.3755, 0.0053, 0.6983]], "relaxed_in": "r²SCAN", "starting_structure": "a calculated one from the Alexandria database"}, "values": {"magnetic_order": "antiferromagnetic", "kind_of_order_is_decided_in_this_method": true, "net_moment_μB_per_formula_unit": 0.0, "site_moments_μB": {"Rh": [0.55, -0.55], "Ir": [0.85, -0.85], "O": [0.25, -0.25, 0.04, -0.04]}, "with_spin_orbit": {"sizes_of_spin_moments_μB": {"Rh": 0.52, "Ir": 0.74, "O": {"from": 0.03, "to": 0.24}}}, "without_it_on_the_same_k_points": {"sizes_of_spin_moments_μB": {"Rh": 0.55, "Ir": 0.85, "O": {"from": 0.04, "to": 0.26}}}, "list_of_orders": [{"order": "parallel spins (0.1 μB on Rh)", "energy_meV_per_magnetic_atom": 0}, {"order": "spins opposed in 1/4 of the Ir–Ir pairs at 5.24 Å (no moment on Rh)", "energy_meV_per_magnetic_atom": 0.5}, {"order": "the ground state's order (spins opposed in 1/3 of the Ir–Rh pairs at 3.02 Å, 3/4 of the Rh–Rh pairs at 5.24 Å and 3/4 of the Ir–Ir pairs at 5.24 Å)", "energy_meV_per_magnetic_atom": 3.1}]}, "ground_state": {"method": "r²SCAN", "program": "dft", "energy_above_hull_meV_per_atom": 26}, "notes_on_the_results": {"notes": ["By their coarse meshes of k-points, the list's energies can be several meV off.", "Spins are opposed in 1/3 of the Ir–Rh pairs at 3.01 Å. The spins form (101) layers 1.1 to 2.3 Å apart, two up and two down.", "This is the lowest state found from 14 collinear starts. The list's distances and energies, per Rh or Ir atom, are from rougher runs with fewer k-points, on the structure relaxed from parallel spins. With the two compared states relaxed and with the full k-points, this state lies 11.4 meV per Rh or Ir atom below parallel spins. The list leaves out further states, from +3.3 up.", "In its magnetic order, a distortion strains the crystal by up to 1.3% and shifts atoms by up to 0.02 Å, which is averaged out in the structure that is given. Before that averaging, Rh has 6 O (2 at 1.95, 2 at 1.97 and 2 at 1.99 Å); Ir has 6 O (2 at 1.92, 2 at 1.94 and 2 at 1.95 Å).", "Without a U, the gap in r²SCAN of a compound with moments on an open d shell can be several times too narrow."]}}